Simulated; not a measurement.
{"formula": "CuTa4Te4Se4", "space_group": "F-43m", "property": "relaxed structure and formation energy", "method": {"name": "r²SCAN", "program": "dft", "known_error": "On compounds other than oxides and halides in our tests, it missed measured formation enthalpies by 0.06 eV per atom and volumes by 1.6% on average. Its competing phases and elements may have used any of our builds. Put on one zero, their energies agreed within 0.13 meV per atom in nine of ten, but about one magnetic run in fifty ended in another state."}, "notes": ["A learned potential took the relaxation's first steps, and DFT finished it. No distortion of lower symmetry was looked for, except any that an order of spins or orbitals brings, so the crystal may be unstable against one.", "The values with spin–orbit coupling rest on a further run, with no atom moved. All the others leave it out.", "The hull is built from a list of measured and predicted phases of these elements, in the same method. Most of those were relaxed by a learned potential and then loosely by DFT, which in a few left the potential's cell as it was.", "In our tests the cohesive energies of 22 transition metals missed by 0.4 eV per atom on average, and a compound carries its elements' errors in proportion.", "The states at the Fermi level are averaged over about 0.1 eV.", "The formation energy is relative to fcc Cu, bcc Ta, trigonal Te and trigonal Se.", "Our list of phases has no other structure of this formula, so none was compared."], "values": {"formation_energy_eV_per_atom": -0.627, "energy_above_hull_meV_per_atom": 15, "cohesive_energy_eV_per_atom": 4.85, "band_gap_eV": 0.0, "states_at_fermi_level_per_eV_per_atom": 0.62, "unenhanced_sommerfeld_coefficient_mJ_per_K2_per_mol_of_atoms": 1.46, "density_g_per_cm3": 8.38, "volume_Å3_per_atom": 24.6, "magnetic_order": "none", "formation_energy_with_spin_orbit_eV_per_atom": -0.625, "band_gap_with_spin_orbit_eV": 0.0, "dimensions_of_bonding": 3, "is_polar": false, "nearest_neighbours_Å": {"Cu–Te": 2.51, "Ta–Se": 2.55}, "neighbours": {"Cu": "4 Te at 2.51 Å [CuTe₄ tetrahedron]", "Ta": "3 Se at 2.55 Å, 3 Te at 2.95 Å and 3 Ta at 3.05 Å [TaSe₃Te₃ octahedron, angles 75 to 104°]", "Te": "1 Cu at 2.51 Å and 3 Ta at 2.95 Å", "Se": "3 Ta at 2.55 Å"}, "lowest_mixture_of_other_formulas": [{"formula": "TaSe2", "space_group": "R3m", "share_of_atoms": 0.308, "formation_energy_eV_per_atom": -0.939, "structure_is_from": "the Materials Project"}, {"formula": "Ta2Te2Se", "space_group": "C2/m", "share_of_atoms": 0.256, "formation_energy_eV_per_atom": -0.583, "structure_is_from": "OQMD"}, {"formula": "Ta3Te4Se2", "space_group": "Cm", "share_of_atoms": 0.231, "formation_energy_eV_per_atom": -0.594, "structure_is_from": "our own calculations"}, {"formula": "Cu3TaTe4", "space_group": "P-43m", "share_of_atoms": 0.205, "formation_energy_eV_per_atom": -0.326, "structure_is_from": "the Materials Project"}], "energy_above_that_mixture_meV_per_atom": 15}, "structure": {"cell": {"a": 10.855}, "sites": [["Cu", "4a", 0, 0, 0], ["Ta", "16e", 0.4006, 0.4006, 0.4006], ["Te", "16e", 0.1336, 0.1336, 0.1336], ["Se", "16e", 0.6308, 0.6308, 0.6308]], "relaxed_in": "r²SCAN", "before_relaxation": {"source": "a guess, made by putting other elements into another crystal's structure, and relaxing or resizing it with learned potentials", "space_group": "F-43m", "cell": {"a": 10.885}, "sites": [["Cu", "4a", 0, 0, 0], ["Ta", "16e", 0.4002, 0.4002, 0.4002], ["Te", "16e", 0.1332, 0.1332, 0.1332], ["Se", "16e", 0.6298, 0.6298, 0.6298]]}}, "notes_on_the_results": {"notes": ["Through its 4 Te, Cu shares corners with 12 Ta. Through its 3 Te and 3 Se, Ta shares edges with 6 Ta, and corners with 3 Cu.", "The relaxed crystal is itself among the listed phases, one built by analogy with a form of GaTa₄Te₄Se₄.", "No lower state came from starting with parallel spins."]}, "run_times": {"relaxation_and_ground_state": ["The learned potential PET-MAD, first guess at the structure, which DFT may not use (13 atoms): 10 s on 4 vCPUs (AMD EPYC).", "r²SCAN single point, 5 runs (13 atoms): from 14 s (5×5×5 k-mesh, light settings) to 29 s (7×7×7 k-mesh) on 4 vCPUs (AMD EPYC), summing to 1.9 min.", "r²SCAN relaxation (13 atoms, 5×5×5 k-mesh, 5 steps): 31 s on 4 vCPUs (AMD EPYC).", "r²SCAN single point with band energies (13 atoms, 5×5×5 k-mesh, bands at 47 k-points): 12 s on 16 vCPUs (AMD EPYC).", "r²SCAN single point with density of states (13 atoms, 4×4×4 k-mesh, 8×8×8 k-mesh for the density of states): 28 s on 4 vCPUs (AMD EPYC).", "r²SCAN+SOC single point with density of states (13 atoms, 4×4×4 k-mesh, 8×8×8 k-mesh for the density of states): 25 s on 16 vCPUs (AMD EPYC).", "Together these used 22 vCPU-minutes."]}}